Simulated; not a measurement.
{"formula": "Li2Mn2Cl7", "space_group": "C2/m", "property": "Bader charges", "method": {"name": "r²SCAN+U+rVV10 (U = 1.7 eV on Mn), with Bader's analysis of the density", "program": "our DFT code", "known_error": "In our tests on over 100 crystals, our DFT code's and VASP's mean charges of an element differed by 0.01 e in the median, and by about 0.3 e at most, in perchlorates, where our DFT code's match a calculation with all the electrons."}, "notes": ["Sites are numbered by element in the order of the structure's list, and are given only where an element's atoms differ by 0.05 e or more.", "A Bader charge is not an oxidation state: in a salt it's usually smaller, and in an alloy it also counts how the atoms share the space.", "Our own script averages the atoms' charges, and gives any maximum of the density on a bond between two like atoms of a non-metal or metalloid to those atoms.", "The remaining notes are on the crystal's structure and ground state.", "In our tests on five chlorides and bromides, the gap in r²SCAN with a U was up to 1.5 eV too narrow.", "r²SCAN+U+rVV10 can choose the wrong magnetic order, or give one to a crystal that really has none."], "structure": {"cell": {"a": 7.473, "b": 11.383, "c": 6.312, "beta": 92.88}, "sites": [["Li", "4g", 0, 0.2791, 0], ["Mn", "4i", 0.2873, 0, 0.3692], ["Cl", "2c", 0, 0, 0.5], ["Cl", "4i", 0.4081, 0, 0.7397], ["Cl", "8j", 0.2443, 0.1876, 0.2281]], "relaxed_in": "r²SCAN+U+rVV10 (U = 1.7 eV on Mn)", "starting_structure": "a calculated one from the Alexandria database"}, "values": {"mean_charges_e": {"Li": 0.92, "Mn": 1.52, "Cl": -0.7}, "charges_of_unlike_sites_e": {"Cl1": -0.58, "Cl2": -0.68, "Cl3": -0.73}, "mean_basin_volumes_Å3": {"Li": 4.0, "Mn": 11.5, "Cl": 32.4}}, "ground_state": {"method": "r²SCAN+U+rVV10", "program": "our DFT code", "energy_above_hull_meV_per_atom": 90, "magnetic_order": "antiferromagnetic"}, "notes_on_the_results": {"notes": ["The basins leave out 4% of the cell, where the density is under 0.001 electrons per bohr³."]}, "run_times": {"this_property": ["Our DFT code, r²SCAN+U+rVV10 single point with Bader charges (44 atoms, 48 k-points, spin-polarised): 4.2 min on 16 vCPUs (Intel Xeon)."]}}